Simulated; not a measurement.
{"formula": "LiAg2PS4", "space_group": "I-42m", "property": "point defect", "of": {"defect": "interstitial Li"}, "method": {"name": "r²SCAN supercell at one k-point, searched from several starting structures in PBEsol, corrected for its size, and set against HSE06's band edges", "program": "VASP 6.6.1, with our DFT code for the band edges and the permittivity, and pydefect 0.10.1 for the correction"}, "notes": ["Charges from +1 to −1 were calculated, in a supercell of 48 atoms whose images lie 10.4 Å apart. There, at one mean-value k-point, away from Γ, VASP relaxed seven defect structures with PBEsol, and then, with r²SCAN, the best at each charge that the defect held. A relaxation stops, often at its first step in the second functional, once it is predicted to gain under 4 meV more in the first or 8 meV in the second, and that gain is counted. One that runs out of steps may have up to 50 meV left. The size correction (after Kumagai and Oba) uses a static permittivity of 8.2 to 8.6 by axis.", "Only its likeliest places were calculated, so a lower one may have been missed. Only the nearest neighbours are listed, so longer bonds may be left out. HSE06 often makes so wide a gap too narrow, by a few tenths of an eV or, in the widest, by over 2 eV, so levels may lie further from one edge or both than is given, and one just inside the true gap may be missed. The edges' error also passes into the formation energies of charged states, and of those with a shallow or localised carrier.", "The remaining notes are on the crystal's structure and ground state.", "r²SCAN puts Cu's and Ag's filled d levels too high, so such a compound's gap is typically 0.6 to 1.1 eV too narrow, and can close."], "caution": "Some of these results are doubtful; see the notes after them.", "values": {"host_band_gap_eV": 2.76, "stable_charges": [1], "further_charges_may_be_stable": true, "transition_levels": [], "formation_energy_with_fermi_level_at_valence_band_top_eV": {"+1": 0.21}, "formation_energy_with_fermi_level_in_mid_gap_eV": 1.59, "growth_for_these_energies": {"favours_the_defect": "most", "chemical_potentials_from_elements_at_0_K_eV": {"Li": -2.29}, "in_equilibrium_with": ["the phases into which the crystal would decompose, in its place", "solid Ag₃PS₄ from the Materials Project", "solid Li₂AgPS₄ (structure by analogy)", "solid Ag₇PS₆ from the Materials Project", "solid Li₄P₂S₆"]}, "opposite_growth": {"chemical_potentials_from_elements_at_0_K_eV": {"Li": -2.58}, "in_equilibrium_with": ["the phases into which the crystal would decompose, in its place", "elemental S", "solid Ag₃PS₄ from the Materials Project", "solid Li₂AgPS₄ (structure by analogy)", "solid Li₄P₂S₆"], "adds_to_formation_energy_eV": 0.29}}, "structure": {"cell": {"a": 5.605, "c": 10.832}, "sites": [["Li", "2a", 0, 0, 0], ["Ag", "4d", 0, 0.5, 0.25], ["P", "2b", 0, 0, 0.5], ["S", "8i", 0.2147, 0.2147, 0.393]], "relaxed_in": "r²SCAN", "starting_structure": "a calculated one from the Open Quantum Materials Database"}, "ground_state": {"method": "r²SCAN", "program": "our DFT code", "energy_above_hull_meV_per_atom": 22, "magnetic_order": "none"}, "notes_on_the_results": {"notes": ["Aligned by the mean electrostatic potential, HSE06's valence-band top lies 0.50 eV below r²SCAN's, and its conduction-band bottom 0.26 eV above r²SCAN's, whose gap is 2.01 eV with the supercell's settings. Unless it is said below, a deep level stays put while those edges move, so its depth changes by that edge's shift.", "At a charge of +1, it has 6 S at 2.56 to 2.82 Å, 1 P at 2.66 Å, 2 Ag at 2.68 Å and 1 Li at 2.73 Å. At a charge of −1, it has 4 S at 2.22 to 2.69 Å, and one S atom has moved 0.9 Å towards it.", "These energies put the crystal 22 meV per atom above its competing phases of other formulas, which is within the functional's error, so it is taken as level with them, which narrows the chemical potentials' range or fixes them. From its element at 0 K, whatever else that would form, it costs 2.29 eV less.", "At a charge of −1 the defect has more electrons than its kind usually holds. The extra electrons may be trapped on the host's atoms beside it, and no run shows whether they would be lower if trapped far away.", "These further numbers aren't settled. A state at a charge of 0 isn't counted, since a carrier might trap itself more deeply. If it is counted, then by r²SCAN's own states, at +1, 0 and −1, the metastable (+1/0) lies 0.74 eV below the conduction-band bottom. At a charge of 0 the search for a trapped electron found one that is bound by 0.90 eV, but only 25% of it lies on its leading atom. The distortion that traps the electron costs 1.05 eV, so that its light would peak at 0.80 eV.", "A charge more negative than 0 would be unusual for this defect, and isn't counted. Whether a charge more negative than +1 is stable isn't known, since that turns on an energy that this method can't give.", "These numbers aren't settled, and are only for information. With the Fermi level at the valence-band top, the formation energy came out at 3.92 eV at a charge of −1. Counted from the valence-band top, the runs put the level (+1/−1) at 1.85 eV."], "on_the_method": {"known_error": "This sort of defect wasn't checked systematically, but donors' levels deeper than 0.1 eV were 0.4 eV from measured ones on average, and anion vacancies' 0.6 eV; formation energies were 0.5 eV off for Schottky and Frenkel pairs, nearly all in halides, and a like calculation of neutral oxygen vacancies was 0.8 eV off."}}, "run_times": {"this_property": ["Our DFT code, r²SCAN single point (8 atoms, 75 k-points): 4 s on 4 vCPUs (AMD EPYC).", "Our DFT code, HSE06 single point with band energies (8 atoms, 75 k-points, bands at 3 k-points): 31 s on 16 vCPUs (AMD EPYC).", "Our DFT code, r²SCAN single point with band energies (8 atoms, 5×5×5 k-mesh, bands at 4 k-points): 5 s on 4 vCPUs (AMD EPYC).", "Our DFT code, r²SCAN DFPT Γ-point phonons, permittivity and Born charges with their ground state (8 atoms, 5×5×5 k-mesh, further k-points of its own for the field's response): 17 s on 16 vCPUs (AMD EPYC).", "pydefect, finite-size charge corrections, 14 runs: 2 to 3 s each on 4 vCPUs (AMD EPYC), summing to 33 s.", "Its runs, timed or not, include those on the perfect crystal, and any on an element, but not those behind its hull of competing phases."]}}